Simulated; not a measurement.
{"step": "CH3C(O)CHC(CH2)O* + O* → CH2C(O)CHC(CH2)O* + OH*", "face": "Ru(0001)", "about": "Part of a network of reactions for the thermal atomic layer deposition of Ru on itself. The slab was cut from the crystal at rev-vdW-DF2's lattice (a = 2.711, c = 4.276 Å), and is 6.4 Å thick, with its lowest 50% of atoms held. In rev-vdW-DF2's tests of this slab with Cl, CO and an adatom, a finer k-mesh than the energies' moved an energy of adsorption by up to 0.01 eV (0.5%), a wider cell (where the site was the same) by 0.01 eV (0.6%), and more held layers by 0.07 eV (3.3%), where the percentages are of those energies' mean size.", "method": "Plane-wave PAW DFT in our DFT code. rev-vdW-DF2 made the structures and vibrations, from starts that learned potentials proposed, and r²SCAN+rVV10, optB88-vdW and RPBE are single points on those structures. optB88-vdW is close kin to rev-vdW-DF2, so their agreement shows little, and RPBE has no dispersion, so it binds large fragments too weakly. A star marks what is adsorbed. Each fragment is alone in its cell on a clean face, where a film that grows is crowded and rough. Energies are electronic, with no zero-point energy unless they say so. The slab is Ru64, with its lowest 32 atoms held, in a cell of 1.02 nm² by 25 Å, with a dipole correction. Its k-mesh is 2×2 shifted for structures and 3×3 shifted for energies, which are extrapolated from a Gaussian smearing of 0.2 eV. Each energy had a search for lower electronic states. rev-vdW-DF2's also tested for a magnet, and the other methods have spin only where it found one. Wavenumbers are with the slab held still, so by the reduced mass the stretch of a bond to one of its atoms is too low, by up to about half where that atom is much the lighter. Reactants and products are each at their lowest found, and apart, from runs that aren't among those timed here. Atoms count as bonded within 1.22 times the sum of their covalent radii plus 0.1 Å, and hollows of different stacking aren't told apart.", "search": "The learned potential PET-MAD began 18 scans and 40 guesses with the bonds half made, and refined the lowest, which it also tried at 24 other places. Another learned potential climbed from 32 copies of the lowest tops. DFT tried 3 of the lowest paths, and a lower one may exist. Moves between sites and conformers are taken to be faster than the step. One calculator jumped between all these structures, which is the likely cause of any warning on its trajectory's energy.", "known_errors": ["Against 15 barriers of small molecules on Ru, Rh, Ir and NiAl, derived from measurements (three are those of functionals that match molecular beams, one of them RPBE), the mean absolute error was 0.41 eV (46% of the mean size) in rev-vdW-DF2, 0.50 (55%) in r²SCAN+rVV10, 0.35 (39%) in optB88-vdW and 0.16 (18%) in RPBE. On average rev-vdW-DF2 put the 7 from the gas 0.56 eV (77%) too low, the 5 splittings on the surface 0.29 eV (31%) too low and the 3 recombinations 0.28 eV (22%) too high. In rev-vdW-DF2, 29 differences between them of over 0.2 eV (0.87 on average) were 58% off, and 86% had the right sign. So rev-vdW-DF2 missed our pass mark (0.2 eV and 25%, with differences under 50% off and 85% right in sign). RPBE met it. Trends between faces are barely tested. No measured case had a halogen, a precursor or a large ligand, or was on Mo or a silicide.", "A random 162 steps were searched again on PET-MAD alone, about three times as hard and from another seed. In rev-vdW-DF2 its top was over 0.1 eV lower (about 14% of a typical barrier) in 24, and that much higher in 11. Only 10 of the lower ones were converged saddles that lead to the products, and those were at most 0.5 eV lower.", "As a test of the program alone, VASP made r²SCAN+rVV10 single points on the same structures for 1099 steps of smaller fragments without spin. Its barriers differed from our DFT code's by a mean 0.004 eV (0.6% of their mean size), and by at most 0.03."], "outcome": "The top is a saddle that was converged on DFT's forces, with a negative curvature along its mode. DFT relaxations from its two sides gave the structures before and after it. Those could stop at 0.05 eV/Å, so either may be a shelf and no true minimum.", "top_above_the_reactants_eV": {"rev-vdW-DF2": 1.19, "r²SCAN+rVV10": 1.38, "optB88-vdW": 1.18, "RPBE": 1.1, "range": "0.28 eV, 23% of their mean size (0.20 eV without RPBE)"}, "reaction_energy_eV": {"rev-vdW-DF2": 0.13, "r²SCAN+rVV10": 0.16, "optB88-vdW": 0.17, "RPBE": 0.2, "range": "0.07 eV, 42% of their mean size (0.04 eV without RPBE)", "signs": "agree"}, "rates": {"about": "By transition-state theory, at kT/h over the highest in free energy of the top and the two sides, with no tunnelling, diffusion or count of equivalent paths. Where two fragments meet, a constant is per site, and is to be multiplied by both coverages. The adsorbate's atoms vibrate harmonically on a rigid slab, with imaginary modes and those under 50 cm⁻¹ raised to that, which understates the entropy of what is loosely bound.", "°C": [200, 300, 400], "forward": {"rev-vdW-DF2_zero_point_change_to_the_top_eV": -0.1, "rev-vdW-DF2_prefactor_over_the_top_at_300_°C_per_s": "3.6e+12", "log10_rate_constant_per_s": {"rev-vdW-DF2": [0.9, 3.0, 4.4], "r²SCAN+rVV10": [-1.1, 1.3, 3.0], "optB88-vdW": [1.1, 3.1, 4.6], "RPBE": [1.9, 3.8, 5.1], "range": [3.0, 2.5, 2.1], "range_without_RPBE": [2.2, 1.8, 1.6]}}, "backward": {"rev-vdW-DF2_zero_point_change_to_the_top_eV": -0.1, "rev-vdW-DF2_prefactor_over_the_top_at_300_°C_per_s": "5.4e+12", "log10_rate_constant_per_s": {"rev-vdW-DF2": [2.4, 4.2, 5.5], "r²SCAN+rVV10": [0.8, 2.9, 4.3], "optB88-vdW": [3.0, 4.7, 5.9], "RPBE": [4.1, 5.6, 6.7], "range": [3.3, 2.7, 2.4], "range_without_RPBE": [2.2, 1.8, 1.6]}}}, "in_rev-vdW-DF2": {"apart": {"CH3C(O)CHC(CH2)O*": "C to 1 Ru (×2); O to 1 Ru (×2)", "O*": "O to 3 Ru", "CH2C(O)CHC(CH2)O*": "C to 1 Ru (×3); O to 1 Ru (×2)", "OH*": "O to 3 Ru"}, "along_the_path": {"before": {"eV_against_the_top_on_the_structures_mesh": -0.76, "parting_C9–H11_Å": 1.1, "forming_H11–O14_Å": 2.28, "bonded": "C to 1 Ru (×2); O to 1 Ru (×2); O to 3 Ru"}, "top": {"eV_against_the_top_on_the_structures_mesh": 0.0, "parting_C9–H11_Å": 1.56, "forming_H11–O14_Å": 1.12, "bonded": "C to 1 Ru (×2); O to 1 Ru (×2); O to 3 Ru"}, "after": {"eV_against_the_top_on_the_structures_mesh": -0.02, "parting_C9–H11_Å": 1.9, "forming_H11–O14_Å": 1.02, "bonded": "C to 1 Ru (×2); O to 1 Ru (×2); O to 3 Ru"}}, "at_the_top": {"bonds_to_the_slab_Å": {"C1–Ru(s)": [2.17], "O5–Ru(s)": [2.04], "C6–Ru(s)": [2.17], "O13–Ru(s)": [2.07], "O14–Ru(s)": [2.13, 2.13, 2.17]}, "own_bonds_Å": {"C1–C4": 1.44, "C4–O5": 1.33, "C4–C6": 1.47, "C6–C8": 1.48, "C8–C9": 1.4, "C8–O13": 1.31}, "bader_charge_e": -1.64, "bader_charges_e": {"C1": -0.16, "C4": 0.6, "O5": -1.04, "C6": -0.15, "C8": 0.67, "C9": -0.16, "O13": -1.08, "O14": -1.02}, "work_function_eV": {"clean": 5.3, "with_it": 4.92}, "d_band_centre_of_the_bonded_atoms_when_clean_eV": -1.46, "largest_move_of_a_slab_atom_Å": 0.07, "wavenumbers_cm-1": "506i 107 120 128 205 237 269 291 313 344 384 410 425 462 514 579 611 627 644 669 715 817 873 904 926 949 988 997 1098 1169 1238 1264 1282 1323 1399 1401 1548 2996 3016 3036 3086 3131", "structure_Å": "C1 0.00 0.00 2.18; H2 0.78 -0.68 2.54; H3 0.04 1.00 2.62; C4 -1.30 -0.62 2.10; O5 -1.38 -1.94 2.05; C6 -2.57 0.12 2.16; H7 -3.36 -0.51 2.59; C8 -2.64 1.53 2.60; C9 -3.66 1.92 3.47; H10 -4.08 1.17 4.14; H11 -4.79 1.82 2.41; H12 -3.68 2.96 3.80; O13 -1.82 2.42 2.08; O14 -5.45 1.73 1.51; Ru(s) -0.02 0.16 0.02; Ru(s) -1.42 -2.20 0.03; Ru(s) -2.78 0.15 0.00; Ru(s) -1.45 2.50 0.05; Ru(s) -5.49 0.20 0.02; Ru(s) -6.83 2.50 0.03; Ru(s) -4.19 2.51 -0.03"}}, "run_times": ["a search for a fragment's poses with the learned potential PET-MAD (77 atoms): 224 s on 16 vCPUs (AMD EPYC).", "a search for a step's saddles with the learned potential PET-MAD (78 atoms): 416 s on 16 vCPUs (AMD EPYC).", "rev-vdW-DF2 search for a saddle and its ends in our DFT code, with the learned potential PET-MAD choosing the steps (78 atoms): 616 s on 16 vCPUs (AMD EPYC).", "rev-vdW-DF2 relaxation of a slab in our DFT code (64 atoms): 29 s on 16 vCPUs (AMD EPYC).", "rev-vdW-DF2 single point on a slab in our DFT code, with a search for lower electronic states, 3 runs (64 to 78 atoms): 18 to 319 s each on 16 vCPUs (AMD EPYC).", "r²SCAN+rVV10 single point on a slab in our DFT code, with a search for lower electronic states, 2 runs (64 to 78 atoms): 115 to 207 s each on 16 vCPUs (AMD EPYC).", "optB88-vdW single point on a slab in our DFT code, with a search for lower electronic states, 2 runs (64 to 78 atoms): 35 to 44 s each on 16 vCPUs (AMD EPYC).", "RPBE single point on a slab in our DFT code, with a search for lower electronic states, 2 runs (64 to 78 atoms): 31 to 36 s each on 16 vCPUs (AMD EPYC).", "searches for saddles and their ends with a learned potential, and not DFT (78 atoms): 10 s on one shared H100.", "rev-vdW-DF2 force constants of an adsorbate by finite differences in our DFT code, 3 runs (78 atoms): 307 to 433 s each on 16 vCPUs (AMD EPYC)."]}